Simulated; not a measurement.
{"fragment": "CuO(dmap)", "formula": "CuC5H12NO2", "abbreviations": {"dmap": "1-dimethylamino-2-propoxide, C5H12NO"}, "face": "Cu(111)", "about": "Part of a network of reactions for the thermal atomic layer deposition of Cu on itself. The slab was cut from the crystal at rev-vdW-DF2's lattice (a = 3.608 Å), and is 6.2 Å thick, with its lowest 50% of atoms held. In rev-vdW-DF2's tests of this slab with Cl, CO and an adatom, a finer k-mesh than the energies' moved an energy of adsorption by up to 0.02 eV (1.4%), a wider cell (where the site was the same) by 0.03 eV (2.2%), and more held layers by 0.04 eV (3.0%), where the percentages are of those energies' mean size.", "method": "Plane-wave PAW DFT. rev-vdW-DF2 made the structures and vibrations, from starts that learned potentials proposed, and r²SCAN+rVV10, optB88-vdW and RPBE are single points on those structures. optB88-vdW is close kin to rev-vdW-DF2, so their agreement shows little, and RPBE has no dispersion, so it binds large fragments too weakly. A star marks what is adsorbed. Each fragment is alone in its cell on a clean face, where a film that grows is crowded and rough. Energies are electronic, with no zero-point energy unless they say so. The slab is Cu64, with its lowest 32 atoms held, in a cell of 0.90 nm² by 25 Å, with a dipole correction. Its k-mesh is 2×2 shifted for structures and 4×4 shifted for energies, which are extrapolated from a Gaussian smearing of 0.2 eV. Each energy had a search for lower electronic states. rev-vdW-DF2's also tested for a magnet, and the other methods have spin only where it found one. Free molecules and solids were relaxed in rev-vdW-DF2 too, in cells and meshes of their own, and each method has one cutoff for them and the slab. Atoms count as bonded within 1.22 times the sum of their covalent radii plus 0.1 Å, and hollows of different stacking aren't told apart. Wavenumbers are with the slab held still, so by the reduced mass the stretch of a bond to one of its atoms is too low, by up to about half where that atom is much the lighter.", "search": "The learned potential PET-MAD relaxed 112 starts, which were made by docking it at random sites. It then tried 96 changes to the lowest. Another learned potential relaxed 144 more starts. DFT relaxed 5 of the proposed structures.", "known_errors": ["Against 9 binding energies of H, O and small molecules on Ru, Rh and Ir, derived from measurements, the mean absolute error was 0.33 eV (29% of the mean size) in rev-vdW-DF2, 0.49 (43%) in r²SCAN+rVV10, 0.33 (29%) in optB88-vdW and 0.29 (25%) in RPBE. In rev-vdW-DF2, all of them were too strong. RPBE's error is mostly that of NH₃ and two alkanes, which it binds too weakly or not at all. In rev-vdW-DF2, 7 differences between them of over 0.2 eV (0.61 on average) were 25% off, and 100% had the right sign. So rev-vdW-DF2 missed our pass mark (0.2 eV and 25%, with differences under 50% off and 85% right in sign). Trends between faces are barely tested. No measured case had a halogen, a precursor or a large ligand, or was on Mo or a compound.", "In all 26 whole reactions that were checked against tabulated enthalpies (of metal halides, carbonyls and RuO₄), all four methods put the way from the gaseous precursor to the film too far uphill, by a mean 1.6 to 1.9 eV a molecule (47% to 57% of the mean size). Their spread doesn't show this error, and how it's shared among the steps is unknown.", "A random 75 early fragments were searched again, about three times as hard and from another seed. In rev-vdW-DF2 that found a state over 0.1 eV lower (3% of a mean formation energy) in 6 of them, by at most 0.8 eV. The larger ones among them had had about 50 to 65 starts on PET-MAD, where later ones have 112."], "formation_energy_eV": {"reaction": "Cu(solid) + 5 CH4(g) + 2 H2O(g) + NH3(g) → CuO(dmap)* + 7.5 H2(g)", "rev-vdW-DF2": 4.65, "r²SCAN+rVV10": 4.69, "optB88-vdW": 4.34, "RPBE": 7.56, "range": "3.22 eV, 61% of their mean size (0.35 eV without RPBE)", "signs": "agree"}, "in_rev-vdW-DF2": {"bonded": "Cu to 2 Cu; O to 3 Cu (×2)", "bonds_to_the_slab_Å": {"Cu1–Cu(s)": [2.53, 2.61], "O8–Cu(s)": [2.05, 2.06, 2.16], "O21–Cu(s)": [1.98, 1.99, 2.02]}, "own_bonds_Å": {"C2–C6": 1.52, "C6–O8": 1.42, "C6–C9": 1.53, "Cu1–N12": 1.95, "C9–N12": 1.5, "N12–C13": 1.49, "N12–C17": 1.49, "Cu1–O21": 1.82}, "bader_charge_e": -0.99, "bader_charges_e": {"Cu1": 0.55, "C2": 0.01, "C6": 0.53, "O8": -1.09, "C9": 0.28, "N12": -0.93, "C13": 0.29, "C17": 0.28, "O21": -1.04}, "work_function_eV": {"clean": 5.02, "with_it": 3.07}, "d_band_centre_of_the_bonded_atoms_when_clean_eV": -2.44, "largest_move_of_a_slab_atom_Å": 0.1, "wavenumbers_cm-1": "48 59 64 88 97 135 143 156 210 216 240 257 270 277 285 311 326 340 417 443 484 515 542 575 828 842 896 913 970 991 1045 1068 1085 1098 1146 1171 1216 1258 1281 1295 1343 1353 1387 1404 1421 1425 1428 1432 1436 1447 1452 2846 2886 2891 2897 2917 2949 2983 2987 2995 3008 3030 3048", "poses_and_their_eV_above_it_on_the_structures_mesh": [["Cu to 3 Cu; O to 3 Cu (×2)", -0.01], ["Cu to 2 Cu; O to 3 Cu (×2)", 0.0], ["Cu to 2 Cu; O to 3 Cu (×2)", 0.03], ["Cu to 3 Cu; O to 3 Cu (×2)", 0.05]], "structure_Å": "Cu1 0.00 0.00 2.20; C2 -2.82 3.50 3.23; H3 -2.42 4.45 2.84; H4 -2.94 3.58 4.32; H5 -3.81 3.34 2.78; C6 -1.89 2.35 2.86; H7 -2.29 1.41 3.31; O8 -1.84 2.16 1.45; C9 -0.47 2.60 3.38; H10 0.04 3.24 2.64; H11 -0.49 3.14 4.35; N12 0.34 1.36 3.56; C13 -0.02 0.72 4.86; H14 0.56 -0.20 4.99; H15 -1.08 0.47 4.87; H16 0.21 1.41 5.69; C17 1.78 1.72 3.60; H18 2.39 0.82 3.75; H19 2.06 2.18 2.64; H20 1.97 2.44 4.42; O21 -0.46 -1.52 1.31; Cu(s) 0.91 -0.82 -0.01; Cu(s) -0.40 1.40 0.04; Cu(s) -1.72 3.64 0.03; Cu(s) -3.11 1.37 0.05; Cu(s) -0.46 -3.09 0.08; Cu(s) -1.82 -0.83 0.05"}, "run_times": ["a search for a fragment's poses with the learned potential PET-MAD (85 atoms): 694 s on 16 vCPUs (AMD EPYC).", "relaxations with a learned potential, and not DFT (85 atoms): 19 s on one shared H100.", "rev-vdW-DF2 relaxation of a slab, 6 runs (64 to 85 atoms): 33 to 811 s each on 16 vCPUs (AMD EPYC, Intel Xeon).", "rev-vdW-DF2 single point on a slab, with a search for lower electronic states, 4 runs (64 to 85 atoms): 22 to 689 s each on 16 vCPUs (AMD EPYC, Intel Xeon).", "r²SCAN+rVV10 single point on a slab, with a search for lower electronic states, 2 runs (64 to 85 atoms): 210 to 341 s each on 16 vCPUs (AMD EPYC).", "optB88-vdW single point on a slab, with a search for lower electronic states, 2 runs (64 to 85 atoms): 73 to 96 s each on 16 vCPUs (AMD EPYC, Intel Xeon).", "RPBE single point on a slab, with a search for lower electronic states, 2 runs (64 to 85 atoms): 50 to 99 s each on 16 vCPUs (AMD EPYC, Intel Xeon).", "rev-vdW-DF2 force constants of an adsorbate by finite differences in the DFT code, 4 runs (85 atoms): 885 to 1,232 s each on 16 vCPUs (Intel Xeon)."]}